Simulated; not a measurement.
{"material": "amorphous SiO₂/largely crystalline HfO₂ with an oxide layer of Gd, at 3.6×10¹⁴ cations/cm²", "family": "thinner and thicker dipole layers between amorphous silica and largely crystalline hafnia", "design": {"dopant": "Gd", "codopant": null, "share": 50, "cations": 4}, "added_cations_1e14_per_cm2": {"Gd": 3.63}, "method": "Learned potentials made this structure. NEP89 quenched the two films, and PET-MAD relaxed them, and then, with every mass set to 25 u, melted the middle of the stack at 5000 K, held it at 3200 K for 4.5 ps, cooled it to 1400 K in 9 ps and then to 100 K, and relaxed it. r²SCAN in VASP at 420 eV (PAW, Γ point, dipole correction) then relaxed it for up to 12 steps, towards 0.12 eV/Å. Atoms tagged 0 stayed where the potentials put them, and those tagged 2 moved as one body. A threshold shift is the vacuum step of a blank, which is the same stack with a layer of HfO₂, less this stack's. The learned potential is poor for open 4f shells, so it melted Y in place of Gd, and only the DFT relaxation tells the two apart. There Gd is trivalent, with its 4f electrons held in the core, so their levels are left out of the gap. Our DFT code has no PAW file of Eu, Gd or Yb with 4f in the core, so VASP calculated these cells. The undoped ones are our DFT code's. The blank's layer has as many cations as this one. What HSE06 adds to the blank is taken from a blank with eight. No cell was tested for whether bonds still join the silica to the hafnia.", "check_against_measurements": "At this dose the method failed its check. With La, Al and Y, mean shifts from the blank were 0.165 V off, where predicting no shift gives 0.166, though the three came out in the measured order. From the stack with no layer, which wasn't the check's zero, they were 0.05 V off. The measured values were interpolated or scaled from other doses, and the other elements and quantities are unchecked at this one. Measured with Gd alone, in other stacks: about −0.35 V from a cap of unknown dose, though +0.11 V without the gate's silicon overlayer (Caraveo-Frescas et al., Applied Physics Letters, 2012).", "limits": "There is no silicon channel, gate metal or fixed charge, and the layer was put at the interface by hand. The potentials have no explicit long-range electrostatics. PET-MAD's energies favour large dipoles more than r²SCAN's do, so it probably exaggerates differences between layers. The slab's free faces can set its gap. The melt's height is fixed by an assumed volume for each oxide, which the added thickness mostly repeats.", "note": "This is one small glass. Its step scatters from glass to glass by 0.6 to 1.2 V, depending on the layer, so only the mean of many is a prediction. A state's shares are of its weight inside VASP's PAW spheres, and another division would give other shares.", "zero_of_the_shifts": "The blank only adds HfO₂ to HfO₂, which should shift nothing, yet its vacuum step lies 0.21 ± 0.05 V from that of the stack with no layer, for an unknown cause. So the zero of these shifts is unsure by about that much, and those from the blank were mostly more negative than the measured ones.", "threshold_shift_of_all_cells_V": {"mean": -0.266, "standard_error": 0.08, "cells": 127, "mean_from_the_stack_with_no_layer": -0.051}, "r2SCAN": {"vacuum_step_hafnia_less_silica_eV": -2.209, "slab_gap_eV": 3.223, "highest_filled_state_shares": {"O": 0.97, "Si": 0.01, "Hf": 0.01, "Gd": 0.02}, "lowest_empty_state_shares": {"O": 0.14, "Si": 0.0, "Hf": 0.86, "Gd": 0.0}, "threshold_shift_V": 0.98, "largest_force_left_eV_per_angstrom": 0.115, "dopants": {"Gd": {"effective_coordination_number": 5.36, "oxygen_bond_angstrom": 2.304, "share_of_its_oxygens_on_Si": 0.67, "share_of_its_oxygens_on_Hf": 0.5}}, "Si_O_Si_bridges": 39, "oxygens_on_one_Si": 18, "O_O_bonds": 0}, "structure_from_the_learned_potentials": {"cell_angstrom": [10.5, 10.5, 28.0], "elements": "O Si Si O O O Si O O O O Si O Si Si O Si Si O O O Si Si O O O O O O O O O Si O O O Si Si O O O Si O O O O Si O Si O Si O O O O Si O O Si Si O O Si Si O O Si O Si O O O Hf O O Hf O O Hf O O O Hf Hf Hf O O Hf O O Hf O O Hf O O O Hf O O O O O O Hf Hf O O O O O O O O O O O Hf Hf O O O O O O Hf Hf O O Hf O O Hf Hf Hf O O O O Hf O Hf Hf Hf O O O Gd Gd O Gd O Gd O", "tags": "1101111001111010111110111011011110010100000000110000011001111100100100001221221122211221221112221111111221112112122212211121221222112222211112211111111111", "positions_angstrom": [[1.392, 2.562, 9.783], [1.76, 7.949, 9.437], [0.545, 3.571, 8.913], [9.69, 0.75, 16.745], [0.015, 4.709, 10.008], [8.645, 5.042, 14.334], [3.532, 0.663, 11.581], [4.433, 6.752, 5.326], [5.133, 9.379, 5.822], [3.689, 9.792, 12.621], [4.859, 5.54, 9.593], [10.099, 6.147, 10.6], [6.482, 9.607, 14.224], [8.955, 9.348, 6.963], [7.187, 2.559, 17.612], [5.259, 4.156, 5.382], [9.307, 6.393, 13.729], [8.0, 9.176, 14.416], [0.075, 6.863, 14.58], [4.714, 0.505, 10.478], [6.761, 5.806, 11.894], [8.358, 6.497, 8.216], [3.551, 8.362, 11.752], [7.663, 3.257, 12.661], [0.6, 2.473, 12.439], [4.256, 7.725, 7.764], [8.681, 6.515, 9.808], [0.474, 7.462, 10.276], [6.817, 6.023, 8.14], [3.662, 1.964, 12.438], [9.718, 6.098, 12.158], [8.658, 9.015, 15.942], [5.927, 10.442, 9.5], [9.848, 2.943, 7.939], [9.446, 10.3, 8.177], [5.078, 7.8, 11.792], [4.066, 5.213, 5.76], [0.805, 1.658, 11.033], [5.896, 3.523, 7.793], [5.955, 1.586, 5.867], [10.474, 4.151, 5.65], [6.244, 3.152, 6.247], [1.408, 8.662, 8.0], [2.59, 8.597, 5.759], [10.284, 9.016, 6.037], [8.441, 7.936, 7.537], [6.715, 4.181, 11.733], [9.884, 1.126, 10.483], [6.064, 0.06, 6.481], [7.864, 3.404, 6.06], [1.165, 8.214, 6.467], [2.559, 4.74, 5.313], [1.379, 4.453, 7.816], [7.364, 0.738, 9.677], [1.965, 0.532, 11.129], [1.242, 4.994, 6.264], [0.971, 6.608, 6.296], [2.46, 6.497, 9.243], [9.871, 10.144, 15.568], [8.871, 0.06, 9.756], [8.8, 9.274, 10.697], [6.831, 3.96, 10.112], [9.262, 3.897, 6.724], [3.867, 6.323, 8.553], [2.85, 8.764, 10.327], [5.434, 0.229, 7.98], [4.122, 8.143, 6.166], [9.084, 0.002, 14.14], [6.134, 4.733, 8.854], [9.126, 5.378, 7.366], [7.634, 10.082, 6.324], [3.843, 5.244, 7.359], [4.542, 9.885, 14.829], [5.604, 7.636, 20.871], [5.603, 10.36, 20.677], [3.979, 1.881, 16.909], [9.104, 7.636, 20.869], [7.356, 5.15, 22.632], [0.396, 7.473, 16.433], [7.278, 6.269, 19.071], [9.106, 10.359, 20.678], [0.353, 2.709, 22.682], [9.104, 3.857, 22.259], [9.143, 5.396, 18.532], [0.708, 2.255, 17.264], [3.853, 5.15, 22.632], [9.102, 2.385, 20.869], [3.845, 6.245, 15.603], [3.853, 7.958, 22.684], [7.354, 2.708, 22.687], [9.028, 10.169, 18.536], [0.108, 3.942, 18.184], [3.147, 5.147, 14.073], [9.105, 9.106, 22.261], [0.354, 7.958, 22.684], [0.355, 10.401, 22.634], [0.728, 9.342, 15.542], [2.003, 5.079, 18.515], [2.833, 7.086, 12.381], [7.293, 9.25, 18.624], [5.205, 0.108, 16.727], [4.482, 3.224, 15.476], [0.256, 8.978, 18.164], [0.353, 5.151, 22.632], [2.105, 3.856, 22.258], [4.567, 5.93, 12.589], [3.653, 8.815, 18.546], [7.723, 3.949, 18.28], [7.354, 10.399, 22.634], [2.552, 3.312, 17.617], [0.307, 1.016, 19.06], [9.106, 5.11, 20.674], [5.408, 5.549, 16.697], [2.105, 10.359, 20.677], [5.605, 5.11, 20.676], [5.605, 2.385, 20.872], [7.636, 1.335, 18.622], [5.605, 3.857, 22.259], [7.354, 6.521, 21.158], [3.969, 0.921, 19.015], [2.142, 0.795, 17.184], [3.876, 5.757, 18.988], [2.105, 2.385, 20.869], [9.309, 6.49, 16.96], [3.854, 2.709, 22.685], [3.854, 1.27, 21.16], [5.77, 5.004, 18.544], [7.355, 7.958, 22.686], [2.103, 5.11, 20.676], [2.104, 9.106, 22.26], [0.446, 6.32, 19.088], [2.036, 6.262, 16.807], [0.353, 6.52, 21.158], [5.605, 9.107, 22.261], [0.353, 1.27, 21.159], [2.104, 7.637, 20.868], [3.854, 10.4, 22.635], [3.768, 8.215, 15.405], [3.439, 0.977, 15.044], [2.018, 9.986, 18.637], [5.452, 6.246, 14.284], [7.353, 1.271, 21.16], [3.854, 6.521, 21.158], [5.332, 9.851, 18.605], [5.582, 2.913, 17.921], [0.653, 2.7, 15.313], [6.186, 8.891, 9.707], [6.353, 4.188, 14.77], [2.724, 2.921, 14.025], [7.515, 2.634, 16.027], [9.447, 2.85, 13.857], [5.264, 4.003, 12.521], [7.259, 7.886, 11.207], [8.3, 7.793, 13.567]]}, "structure_after_r2SCAN": {"cell_angstrom": [10.5, 10.5, 28.0], "elements": "O Si Si O O O Si O O O O Si O Si Si O Si Si O O O Si Si O O O O O O O O O Si O O O Si Si O O O Si O O O O Si O Si O Si O O O O Si O O Si Si O O Si Si O O Si O Si O O O Hf O O Hf O O Hf O O O Hf Hf Hf O O Hf O O Hf O O Hf O O O Hf O O O O O O Hf Hf O O O O O O O O O O O Hf Hf O O O O O O Hf Hf O O Hf O O Hf Hf Hf O O O O Hf O Hf Hf Hf O O O Gd Gd O Gd O Gd O", "tags": "1101111001111010111110111011011110010100000000110000011001111100100100001221221122211221221112221111111221112112122212211121221222112222211112211111111111", "positions_angstrom": [[1.443, 2.592, 9.774], [1.778, 7.962, 9.427], [0.545, 3.571, 8.913], [9.976, 0.779, 16.557], [0.022, 4.709, 9.996], [8.785, 5.056, 14.337], [3.546, 0.68, 11.479], [4.433, 6.752, 5.326], [5.133, 9.379, 5.822], [3.739, 9.838, 12.562], [4.86, 5.538, 9.611], [10.134, 6.154, 10.572], [6.668, 9.636, 14.055], [8.955, 9.348, 6.963], [7.452, 2.539, 17.373], [5.259, 4.156, 5.382], [9.46, 6.383, 13.702], [8.178, 9.213, 14.326], [0.299, 6.818, 14.464], [4.761, 0.465, 10.441], [6.834, 5.806, 11.824], [8.358, 6.497, 8.216], [3.604, 8.398, 11.698], [7.745, 3.294, 12.617], [0.668, 2.456, 12.414], [4.256, 7.725, 7.764], [8.719, 6.536, 9.794], [0.504, 7.478, 10.284], [6.817, 6.023, 8.14], [3.675, 2.052, 12.217], [9.764, 6.077, 12.125], [8.845, 9.109, 15.863], [5.978, 10.438, 9.47], [9.848, 2.943, 7.939], [9.446, 10.3, 8.177], [5.138, 7.86, 11.732], [4.066, 5.213, 5.76], [0.844, 1.667, 10.996], [5.896, 3.523, 7.793], [5.955, 1.586, 5.867], [10.474, 4.151, 5.65], [6.244, 3.152, 6.247], [1.408, 8.662, 8.0], [2.59, 8.597, 5.759], [10.284, 9.016, 6.037], [8.441, 7.936, 7.537], [6.792, 4.182, 11.667], [9.906, 1.207, 10.427], [6.064, 0.06, 6.481], [7.864, 3.404, 6.06], [1.165, 8.214, 6.467], [2.559, 4.74, 5.313], [1.379, 4.453, 7.816], [7.392, 0.764, 9.665], [1.97, 0.501, 11.068], [1.242, 4.994, 6.264], [0.971, 6.608, 6.296], [2.46, 6.497, 9.238], [10.11, 10.152, 15.4], [8.907, 0.106, 9.74], [8.892, 9.351, 10.728], [6.882, 3.944, 10.064], [9.262, 3.897, 6.724], [3.867, 6.323, 8.553], [2.897, 8.783, 10.278], [5.434, 0.229, 7.98], [4.122, 8.143, 6.166], [9.281, 0.003, 13.996], [6.134, 4.733, 8.854], [9.126, 5.378, 7.366], [7.634, 10.082, 6.324], [3.843, 5.244, 7.359], [4.723, 9.922, 14.642], [5.857, 7.603, 20.631], [5.856, 10.326, 20.438], [4.216, 1.896, 16.709], [9.357, 7.602, 20.63], [7.609, 5.116, 22.392], [0.662, 7.47, 16.276], [7.529, 6.23, 18.857], [9.359, 10.326, 20.438], [0.606, 2.676, 22.442], [9.357, 3.824, 22.019], [9.396, 5.392, 18.311], [0.968, 2.262, 17.122], [4.106, 5.117, 22.392], [9.355, 2.352, 20.63], [4.071, 6.327, 15.47], [4.106, 7.925, 22.444], [7.606, 2.675, 22.448], [9.254, 10.142, 18.299], [0.362, 3.953, 18.009], [3.33, 5.223, 13.989], [9.358, 9.073, 22.021], [0.607, 7.925, 22.444], [0.608, 10.367, 22.395], [0.941, 9.309, 15.344], [2.254, 5.07, 18.314], [2.913, 7.102, 12.313], [7.517, 9.264, 18.419], [5.427, 0.119, 16.522], [4.643, 3.296, 15.358], [0.51, 8.985, 17.963], [0.606, 5.117, 22.392], [2.358, 3.823, 22.019], [4.649, 5.959, 12.458], [3.892, 8.812, 18.326], [7.992, 3.967, 17.95], [7.607, 10.366, 22.395], [2.797, 3.291, 17.484], [0.574, 0.992, 18.852], [9.359, 5.076, 20.435], [5.65, 5.602, 16.524], [2.358, 10.325, 20.438], [5.858, 5.077, 20.436], [5.858, 2.352, 20.632], [7.921, 1.342, 18.407], [5.858, 3.823, 22.019], [7.606, 6.488, 20.919], [4.215, 0.904, 18.805], [2.396, 0.796, 16.972], [4.131, 5.747, 18.782], [2.358, 2.351, 20.63], [9.545, 6.568, 16.806], [4.107, 2.676, 22.445], [4.107, 1.236, 20.92], [6.027, 4.982, 18.324], [7.608, 7.924, 22.446], [2.356, 5.076, 20.436], [2.357, 9.072, 22.02], [0.7, 6.313, 18.873], [2.28, 6.257, 16.64], [0.606, 6.487, 20.918], [5.858, 9.073, 22.021], [0.606, 1.237, 20.919], [2.356, 7.603, 20.628], [4.107, 10.367, 22.396], [3.935, 8.291, 15.28], [3.695, 1.045, 14.849], [2.266, 9.991, 18.411], [5.589, 6.352, 14.117], [7.606, 1.237, 20.921], [4.106, 6.488, 20.918], [5.56, 9.845, 18.378], [5.855, 2.902, 17.702], [0.86, 2.748, 15.216], [6.297, 8.894, 9.655], [6.512, 4.266, 14.619], [2.837, 3.003, 13.891], [7.759, 2.543, 15.782], [9.515, 2.8, 13.858], [5.333, 4.027, 12.452], [7.354, 7.934, 11.225], [8.473, 7.783, 13.579]]}, "run_times": ["melt and quench of 2 cells with the learned potential PET-MAD, 64 runs (154 atoms): 1,945 to 4,539 s each on 4 vCPUs (AMD EPYC, Intel Xeon).", "r²SCAN relaxation in VASP, 128 runs (154 atoms): 628 to 22,147 s each on 16 vCPUs (AMD EPYC, Intel Xeon).", "HSE06 single point in VASP, 4 runs (154 atoms): 990 to 1,889 s each on 16 vCPUs (AMD EPYC)."]}